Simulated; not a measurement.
{"material": "amorphous Ta₅₇Bi₄₃ oxide", "nominal_atomic_percent": {"Bi": 14.01, "O": 67.43, "Ta": 18.57}, "how_its_cells_were_made": "The learned potential PET-MAD-S 1.6 cooled 6 melts of about 98 atoms (starting temperature 4200 to 4500 K) at 92 to 99 K/ps, with its pressure corrected to DFT's, to 45% of their starting temperature, and then to 300 K in a few ps. VASP, in r²SCAN+rVV10 without spin, then relaxed each glass's atoms and volume at 0 K. Springs kept the hot anions from pairing. So fast a quench leaves more disorder than a real glass has, and the composition may really crystallise or unmix.", "cell": "Number 4 of 6. One cell's values scatter about the glass's.", "atoms_in_the_cell": {"Bi": 14, "O": 66, "Ta": 18}, "structure": {"method": "A learned potential's quench, last relaxed in r²SCAN+rVV10 by our DFT code.", "cubic_cell_side_angstrom": 11.45, "positions_angstrom": {"Bi": [[3.42, 0.78, 11.06], [0.54, 2.96, 10.25], [1.33, 8.81, 1.53], [7.43, 0.91, 8.81], [3.13, 6.97, 7.24], [7.18, 11.08, 5.05], [6.06, 2.02, 1.76], [5.34, 7.33, 4.26], [10.47, 11.11, 10.29], [0.49, 9.68, 5.1], [6.08, 6.84, 0.1], [7.77, 3.42, 4.51], [10.92, 5.37, 5.82], [9.73, 7.65, 11.16]], "O": [[10.17, 9.56, 0.6], [3.24, 1.9, 8.18], [0.36, 8.22, 10.42], [3.39, 5.13, 3.27], [7.37, 7.62, 8.42], [9.69, 5.72, 1.65], [7.61, 10.21, 1.68], [2.8, 2.64, 4.62], [2.4, 10.57, 3.85], [8.86, 10.13, 4.25], [2.51, 11.29, 6.39], [0.87, 3.04, 0.96], [2.81, 3.53, 10.24], [5.67, 3.0, 9.16], [10.61, 8.78, 6.81], [0.52, 1.62, 7.58], [9.31, 6.27, 6.86], [3.39, 10.84, 9.21], [7.31, 1.58, 3.47], [8.19, 0.82, 6.58], [9.81, 0.37, 2.23], [4.09, 4.22, 6.84], [6.62, 6.9, 2.14], [1.13, 5.27, 11.31], [9.78, 8.39, 9.04], [3.47, 1.26, 1.89], [2.34, 8.5, 8.75], [5.6, 3.94, 4.51], [10.85, 0.1, 5.52], [4.35, 5.12, 0.61], [2.88, 8.67, 5.8], [9.64, 1.05, 8.66], [9.39, 5.36, 4.31], [0.67, 10.37, 8.28], [10.19, 4.16, 11.28], [11.3, 9.59, 3.03], [5.82, 0.39, 0.38], [0.4, 7.02, 4.71], [2.71, 10.28, 0.18], [2.56, 5.71, 5.42], [5.19, 10.37, 6.74], [10.73, 1.38, 0.01], [0.78, 6.79, 7.68], [0.73, 4.64, 3.19], [0.89, 1.26, 3.11], [6.58, 10.34, 9.13], [5.31, 7.63, 6.47], [3.86, 5.52, 9.21], [8.32, 11.32, 10.61], [9.16, 7.99, 2.52], [7.71, 2.51, 0.53], [7.66, 8.42, 11.15], [4.42, 0.51, 4.49], [7.62, 4.48, 2.57], [5.22, 9.4, 4.15], [10.02, 3.29, 2.29], [7.61, 5.39, 11.24], [3.02, 7.46, 11.18], [9.96, 2.94, 5.95], [1.44, 0.96, 10.07], [5.17, 9.32, 11.28], [0.69, 6.7, 1.87], [7.69, 9.34, 6.59], [2.64, 7.86, 3.0], [7.42, 7.11, 4.64], [4.79, 8.25, 9.02]], "Ta": [[6.88, 10.23, 11.37], [0.01, 4.89, 1.45], [3.5, 9.11, 10.22], [8.32, 6.45, 3.12], [9.38, 9.95, 2.48], [1.96, 0.42, 8.07], [10.22, 1.32, 6.74], [3.79, 4.17, 4.88], [1.8, 6.28, 3.6], [8.56, 4.15, 0.79], [6.06, 8.88, 7.78], [2.78, 0.99, 3.55], [8.91, 8.01, 7.32], [11.0, 1.76, 1.9], [3.02, 5.49, 10.92], [4.06, 3.55, 8.63], [3.89, 10.22, 5.32], [0.38, 8.43, 8.53]]}}, "density": {"method": "The volume that VASP's r²SCAN+rVV10 gave after the learned potential's quench.", "known_error": "It was 4% from the measured density (root mean square) in 45 oxide glasses and dense films.", "g_per_cm3": 8.01}, "thermal_conductivity": {"method": "Calculated by the harmonic theory of Allen and Feldman, in r²SCAN+rVV10 without spin, by our plane-wave PAW DFT code. That relaxed the cell's atoms again at its volume, to 0.003 eV/Å, and found its force constants by perturbation theory, at 500 eV and Γ. They were interpolated to 4×4×4 wavevectors, with the long-ranged forces of the Born charges. A mode's diffusivity sums its couplings to the others by the heat flux, and we gave that sum's delta function a Gaussian's standard deviation of 0.99 meV, which is four spacings of the lower half of the modes. The modes have Bose–Einstein statistics, and the structure is frozen at every temperature. Anharmonicity, the long free paths of sound waves, any electrons' heat and a film's interfaces are left out.", "known_error": "It usually reads low, and it failed its check on films. For about 55 bulk oxide glasses at room temperature, it gave a median 0.8 of the measured value, and 0.65 to 1.1 for eight in ten. About a quarter of those were measured as diffusivities, which we multiplied by our own heat capacities. For 19 oxide and nitride films the median was 0.8 too, but that range was 0.5 to 1.6, and it predicted the changes between one laboratory's films no better than assuming none. In–Zn and In–Ga–Zn oxides read 0.45 to 0.75, and no oxide of Hf or Zr could be checked. Other temperatures are nearly unchecked, and the cold values can be much lower still, as Si₃N₄'s was at 100 K.", "at_300_k_w_per_m_k": 0.581, "along_x_y_and_z_at_300_k_w_per_m_k": [0.639, 0.549, 0.555], "by_temperature_w_per_m_k": {"100 K": 0.303, "150 K": 0.405, "200 K": 0.483, "250 K": 0.54, "300 K": 0.581, "400 K": 0.634, "500 K": 0.664, "600 K": 0.683}}, "dielectric_response": {"method": "Perturbation theory in r²SCAN+rVV10 by our DFT code, on a shifted 2×2×2 mesh, with the ions' part from the harmonic modes at Γ. One soft mode can dominate that part in a cell.", "known_error": "These weren't themselves checked against measurements. In 356 oxide cells both constants were a median 2% above those of a method in VASP, whose static constant erred by about 25% against measured oxides. That one was 1.6 to 1.8 times too high for five of nine films with much La or Zr, and only 0.4 to 0.6 of the four highest measured constants, those of Nb₂O₅, SrTa₂O₆, LaLuO₃ and a bismuth borate.", "electronic_dielectric_constant": 4.61, "static_dielectric_constant": 30.4, "mean_born_charges_e": {"Bi": 4.35, "O": -2.57, "Ta": 6.05}}, "run_times": ["r²SCAN+rVV10 relaxation, perturbation theory with a field and Allen–Feldman sums in our DFT code (98 atoms): 728 s on 16 vCPUs (AMD EPYC)."]}